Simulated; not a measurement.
{"formula": "Ag2HgSnSe3S", "space_group": "Cm", "property": "Seebeck coefficient against doping and temperature", "of": {"carriers": "electrons"}, "method": {"name": "Boltzmann equation at a constant relaxation time, on HSE06's bands with spin–orbit coupling, as our own script fitted them to its levels and r²SCAN's", "program": "The DFT code and BoltzTraP2 26.3.1", "known_error": "In our tests on five undoped semimetals at 300 K, it had the wrong sign in two, and missed the measured coefficients by 8 to 79 μV/K, while it gave another, Fe₂VAl, a false gap of about 1 eV. In later tests with the DFT code on ScAs and WSi₂, whose bands overlap by over 1 eV, it had the right signs, and missed their small coefficients by up to 7 μV/K. In our tests on 16 doped crystals with gaps under 1 eV in r²SCAN, it missed 66 measured coefficients by 20 μV/K in the median, and nine in ten by under 70."}, "notes": ["BoltzTraP2 interpolated the bands from 350 k-points that symmetry leaves distinct, and misses further points near the edges by about 3 meV.", "The undoped values hang on the gap, and the coefficient above all on the assumption that electrons and holes have the same relaxation time. At 300 and 600 K they hold only for a perfect crystal, since a real one's defects can outnumber so few carriers. At 300 K the coefficient can be tens of μV/K off, since the sums count no state over 18 kT from the Fermi level.", "Each mass is that of one parabolic band with as many electrons and the same conductivity or Seebeck coefficient. Those are of the electrons alone, and count the undoped crystal's own among them.", "The values without an axis are for grains of all orientations side by side. In so low a symmetry the axes are the conductivity's principal ones, which are found anew at each doping and temperature.", "While one sign of carrier conducts, the coefficient depends on how the relaxation time changes with energy, and not on its length. The second set of values has scattering in proportion to the density of states, which in doped crystals missed measurements by more, nearly always falling short, and sometimes had the wrong sign.", "The highest power factor is sought among the dopings of 10¹⁷ to 10²¹ per cm³ that give the coefficient the carriers' own sign, and leave the Fermi level within 0.5 eV of the gap.", "Doping only moves the Fermi level in the static crystal's bands, which is crude at 10²¹ per cm³. Phonon drag and polarons are left out, and whether the crystal can be so doped or so heated isn't calculated.", "The remaining notes are on the crystal's structure and ground state.", "The ground state's two gaps alone don't show whether spin–orbit coupling has inverted the bands.", "r²SCAN+rVV10 puts Cu's and Ag's filled d levels too high, so such a compound's gap is typically 0.6 to 1.1 eV too narrow, and can close."], "caution": "Some of these results are doubtful; see the notes after them.", "values": {"net_doping_per_cm3": [1e+18, 1e+19, 1e+20, 1e+21], "seebeck_coefficient_microvolt_per_K": {"300 K": [-195, -64, null, null], "600 K": [-286, -123, null, null], "900 K": [-280, -172, -68, null]}, "seebeck_coefficient_with_scattering_by_density_of_states_microvolt_per_K": {"300 K": [-145, -24, null, null], "600 K": [-222, -62, null, null], "900 K": [-250, -99, -6, null]}, "seebeck_coefficient_by_axis_microvolt_per_K": {"best conducting": {"300 K": [-191, -64, null, null], "600 K": [-284, -124, null, null], "900 K": [-285, -172, -69, null]}, "second": {"300 K": [-193, -62, null, null], "600 K": [-283, -121, null, null], "900 K": [-268, -169, -70, null]}, "third": {"300 K": [-201, -66, null, null], "600 K": [-291, -125, null, null], "900 K": [-285, -174, -66, null]}}, "conductivity_over_relaxation_time_1e18_per_ohm_m_s": {"300 K": [0.27, 2.2, null, null], "600 K": [0.24, 2.0, null, null], "900 K": [0.29, 1.9, 12, null]}, "conductivity_over_relaxation_time_by_axis_1e18_per_ohm_m_s": {"best conducting": {"300 K": [0.3, 2.3, null, null], "600 K": [0.26, 2.2, null, null], "900 K": [0.31, 2.0, 13, null]}, "second": {"300 K": [0.28, 2.2, null, null], "600 K": [0.24, 2.0, null, null], "900 K": [0.29, 1.8, 12, null]}, "third": {"300 K": [0.24, 2.0, null, null], "600 K": [0.21, 1.9, null, null], "900 K": [0.27, 1.7, 11, null]}}, "undoped_seebeck_coefficient_microvolt_per_K": {"300 K": -729, "600 K": -353, "900 K": -226}, "undoped_seebeck_coefficient_with_scattering_by_density_of_states_microvolt_per_K": {"300 K": -968, "600 K": -473, "900 K": -302}, "undoped_seebeck_coefficient_by_axis_microvolt_per_K": {"best conducting": {"300 K": -751, "600 K": -376, "900 K": -244}, "second": {"300 K": -685, "600 K": -317, "900 K": -197}, "third": {"300 K": -755, "600 K": -367, "900 K": -236}}, "undoped_conductivity_over_relaxation_time_1e18_per_ohm_m_s": {"300 K": 1.6e-05, "600 K": 0.014, "900 K": 0.17}, "undoped_conductivity_over_relaxation_time_by_axis_1e18_per_ohm_m_s": {"best conducting": {"300 K": 1.8e-05, "600 K": 0.015, "900 K": 0.18}, "second": {"300 K": 1.7e-05, "600 K": 0.014, "900 K": 0.17}, "third": {"300 K": 1.3e-05, "600 K": 0.012, "900 K": 0.15}}, "undoped_carriers_of_each_sign_per_cm3": {"300 K": 50000000000000.0, "600 K": 4.9e+16, "900 K": 7e+17}, "fermi_level_above_the_conduction_band_bottom_eV": {"300 K": [0.02, 0.15, null, null], "600 K": [-0.04, 0.13, null, null], "900 K": [-0.09, 0.1, 0.48, null]}, "conductivity_mass_in_electron_masses": {"300 K": [0.1, 0.13, null, null], "600 K": [0.12, 0.14, null, null], "900 K": [0.14, 0.15, 0.24, null]}, "seebeck_mass_in_electron_masses": {"300 K": [0.092, 0.1, null, null], "600 K": [0.098, 0.11, null, null], "900 K": [0.11, 0.12, 0.17, null]}, "highest_power_factor_over_relaxation_time_1e10_W_per_m_K2_s": {"300 K": 1.1, "600 K": 3.1, "900 K": 5.8}, "doping_at_that_power_factor_per_cm3": {"300 K": 2e+18, "600 K": 9e+18, "900 K": 3e+19}, "seebeck_coefficient_at_that_power_factor_microvolt_per_K": {"300 K": -140, "600 K": -130, "900 K": -118}, "gap_of_these_bands_eV": 0.57}, "structure": {"cell": {"a": 8.322, "b": 8.426, "c": 7.347, "beta": 124.2}, "sites": [["Ag", "4b", 0, 0.2289, 0], ["Hg", "2a", 0.5324, 0, 0.4838], ["Sn", "2a", 1.0208, 0, 0.4839], ["Se", "2a", 0.6487, 0, 0.2159], ["Se", "4b", 0.1242, 0.2418, 0.7356], ["S", "2a", 0.146, 0, 0.2554]], "relaxed_in": "r²SCAN+rVV10", "starting_structure": "a calculated one from the Open Quantum Materials Database"}, "ground_state": {"method": "r²SCAN+rVV10", "program": "dft", "energy_above_hull_meV_per_atom": 24, "magnetic_order": "none"}, "notes_on_the_results": {"notes": ["The bands are r²SCAN's, corrected by a fit to HSE06's own levels at 50 k-points. Near the edges the fit misses a point that is left out of it by about 12 meV, on average.", "The bands have a gap of 0.57 eV, against a gap of 0.12 eV in r²SCAN with spin–orbit coupling. HSE06 was made self-consistent on a thin k-mesh, which can widen a narrow gap by about 0.05 eV.", "Within 0.3 eV of their bottom, the conduction bands have minima at Γ (one valley). Near the valence band's top the fit misses one of HSE06's own levels by 40 meV.", "The undoped crystal's own electrons and holes change the coefficient by 10 μV/K or more up to 10¹⁸ per cm³ at 900 K, and the second set's often at heavier doping and lower temperature too. Those values hang on the gap, and on giving electrons and holes the same relaxation time.", "A null Seebeck coefficient at one doping is where the Fermi level would lie over 0.5 eV beyond the gap, which wasn't calculated."]}, "run_times": {"this_property": ["r²SCAN single point, 2 runs (8 atoms): 13 s (45 k-points) and 33 s (180 k-points) on 4 vCPUs (AMD EPYC).", "r²SCAN single point with band energies (8 atoms, 120 k-points, bands at 172 k-points): 24 s on 16 vCPUs (AMD EPYC).", "r²SCAN single point with band energies (8 atoms, 120 k-points, bands at 5 k-points): 25 s on 4 vCPUs (AMD EPYC).", "r²SCAN+SOC single point with band energies, 9 runs (8 atoms, 100 k-points): from 16 s (bands at 6 k-points) to 95 s (bands at 78 k-points) on 16 vCPUs (AMD EPYC), summing to 6.7 min.", "Gaussian-process model of a hybrid's correction to the bands, 4 runs: 2 to 3 s each on 4 vCPUs (AMD EPYC), summing to 9 s.", "HSE06+SOC single point with band energies, 3 runs (8 atoms, 16 k-points, light settings): from 3.1 min (bands at 12 k-points) to 4.5 min (bands at 18 k-points) on 16 vCPUs (AMD EPYC), summing to 11 min.", "BoltzTraP2, band interpolation and Boltzmann transport (8 atoms, 8 bands, 350 irreducible k-points): 18 s on 4 vCPUs (AMD EPYC).", "BoltzTraP2, band interpolation and search for valleys (8 atoms, 8 bands, 350 irreducible k-points): 18 s on 4 vCPUs (AMD EPYC).", "Together these used 5.0 vCPU-hours."]}}